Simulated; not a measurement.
{"series": "on amorphous InGaZnO₄ with 6.9 OH per nm²: SiMe₃L binds at O–H and loses L as HL", "what_changes": "the ligand L", "about": "These values are gathered from the members' own records, and the series may have further members that aren't given here. A pair of members is compared in the methods that have both. The methods disagree on it if two put it in opposite orders, each by more than any stated margin, and it's otherwise too close to tell if one is within that margin. Signs are counted likewise. A percentage is null where the mean size is within the margin. Agreement between methods doesn't show that they're right.", "quantities": [{"quantity": "the adsorption energy, in eV", "methods_and_checks": ["Plane-wave PAW DFT on slabs in VASP 6.6.1, with no zero-point terms. A learned potential proposed the structures, r²SCAN+rVV10 converged them, and any other method is a single point on those. This sort of step missed our check against measurements. Against 4 measured apparent activation energies, of silanes with silica's OH and of water with Al–CH₃, with zero-point terms added, r²SCAN+rVV10 was off by 0.27 eV on average (31% of their mean size), and too low in 2. On the same structures the error was 0.26 eV (30%) in HSE06-D3(BJ), 0.28 eV (33%) in rev-vdW-DF2, 0.48 eV (56%) in RPBE. Of 5 differences over 0.3 eV between those cases, r²SCAN+rVV10 had the right sign in 3, and was off by 0.45 eV (55%) on average. One reference was measured in supercritical CO₂, and one is our slope through two measured rates. No barrier of a metal precursor, or on a nitride, was checked. As a rough test of energies, one molecule's ligand exchanges in r²SCAN+rVV10 released this share of a whole cycle's measured heat, which includes the film's condensation: 72% for Al₂O₃. These checks, and any counts of repeated searches, are from calculations in our DFT code, another code. On our DFT code's structures for 81 cases, VASP's barriers and energies differed from that code's by a mean 0.016 eV in r²SCAN+rVV10 (1.4% of their mean size), by 0.009 eV or less in HSE06-D3(BJ) and RPBE (under 1%), and by 0.031 eV in rev-vdW-DF2 (3%). In the 38 quickest of 64 cases that were repeated whole, r²SCAN+rVV10's values differed by a median 0.013 eV (1%). But three of those searches ended with another path or site, and had values up to fourfold, or 1.5 eV, apart. RPBE has no dispersion term, so can put a state that dispersion binds, as it does a large adsorbed molecule, far too high. The methods' agreement is therefore also counted without it."], "members": [{"member": "Cl", "note": "In its adsorbed state a bond of the gas is already over 20% longer. It lies at whichever site of one amorphous patch its own search chose, so a difference from another member can be that of their sites.", "r²SCAN+rVV10": -0.84, "HSE06-D3(BJ)": -0.83, "rev-vdW-DF2": -0.63, "RPBE": 0.89}, {"member": "NHSiMe₃", "note": "It lies at whichever site of one amorphous patch its own search chose, so a difference from another member can be that of their sites.", "r²SCAN+rVV10": -1.37, "HSE06-D3(BJ)": -1.48, "rev-vdW-DF2": -1.21, "RPBE": 0.3}], "agreement": {"margin": 0.03, "all methods but RPBE": {"on_each_member's_sign": {"agree": 2, "disagree": 0}, "on_each_pair's_order": {"agree": 1, "disagree": 0}}, "all methods": {"on_each_member's_sign": {"agree": 0, "disagree": 2}, "on_each_pair's_order": {"agree": 1, "disagree": 0}}, "HSE06-D3(BJ) against r²SCAN+rVV10": {"on_each_member's_sign": {"agree": 2, "disagree": 0}, "on_each_pair's_order": {"agree": 1, "disagree": 0}, "mean_difference": -0.05, "mean_absolute_difference_as_percent_of_the_mean_size": 5.4, "mean_absolute_difference_in_changes_between_members_as_percent_of_their_mean_size": 22.6}, "rev-vdW-DF2 against r²SCAN+rVV10": {"on_each_member's_sign": {"agree": 2, "disagree": 0}, "on_each_pair's_order": {"agree": 1, "disagree": 0}, "mean_difference": 0.185, "mean_absolute_difference_as_percent_of_the_mean_size": 16.7, "mean_absolute_difference_in_changes_between_members_as_percent_of_their_mean_size": 9.4}, "RPBE against r²SCAN+rVV10": {"on_each_member's_sign": {"agree": 0, "disagree": 2}, "on_each_pair's_order": {"agree": 1, "disagree": 0}, "mean_difference": 1.7, "mean_absolute_difference_as_percent_of_the_mean_size": 153.8, "mean_absolute_difference_in_changes_between_members_as_percent_of_their_mean_size": 11.3}}}, {"quantity": "the reaction energy, in eV", "methods_and_checks": ["Plane-wave PAW DFT on slabs in VASP 6.6.1, with no zero-point terms. A learned potential proposed the structures, r²SCAN+rVV10 converged them, and any other method is a single point on those. This sort of step missed our check against measurements. Against 4 measured apparent activation energies, of silanes with silica's OH and of water with Al–CH₃, with zero-point terms added, r²SCAN+rVV10 was off by 0.27 eV on average (31% of their mean size), and too low in 2. On the same structures the error was 0.26 eV (30%) in HSE06-D3(BJ), 0.28 eV (33%) in rev-vdW-DF2, 0.48 eV (56%) in RPBE. Of 5 differences over 0.3 eV between those cases, r²SCAN+rVV10 had the right sign in 3, and was off by 0.45 eV (55%) on average. One reference was measured in supercritical CO₂, and one is our slope through two measured rates. No barrier of a metal precursor, or on a nitride, was checked. As a rough test of energies, one molecule's ligand exchanges in r²SCAN+rVV10 released this share of a whole cycle's measured heat, which includes the film's condensation: 72% for Al₂O₃. These checks, and any counts of repeated searches, are from calculations in our DFT code, another code. On our DFT code's structures for 81 cases, VASP's barriers and energies differed from that code's by a mean 0.016 eV in r²SCAN+rVV10 (1.4% of their mean size), by 0.009 eV or less in HSE06-D3(BJ) and RPBE (under 1%), and by 0.031 eV in rev-vdW-DF2 (3%). In the 38 quickest of 64 cases that were repeated whole, r²SCAN+rVV10's values differed by a median 0.013 eV (1%). But three of those searches ended with another path or site, and had values up to fourfold, or 1.5 eV, apart. RPBE has no dispersion term, so can put a state that dispersion binds, as it does a large adsorbed molecule, far too high. The methods' agreement is therefore also counted without it."], "members": [{"member": "Cl", "note": "In its adsorbed state a bond of the gas is already over 20% longer. It lies at whichever site of one amorphous patch its own search chose, so a difference from another member can be that of their sites.", "r²SCAN+rVV10": -0.37, "HSE06-D3(BJ)": -0.42, "rev-vdW-DF2": -0.28, "RPBE": 0.41}, {"member": "NHSiMe₃", "note": "In RPBE another of its products lies lower. It lies at whichever site of one amorphous patch its own search chose, so a difference from another member can be that of their sites.", "r²SCAN+rVV10": -0.89, "HSE06-D3(BJ)": -0.91, "rev-vdW-DF2": -0.77, "RPBE": -0.26}], "agreement": {"margin": 0.03, "all methods but RPBE": {"on_each_member's_sign": {"agree": 2, "disagree": 0}, "on_each_pair's_order": {"agree": 1, "disagree": 0}}, "all methods": {"on_each_member's_sign": {"agree": 1, "disagree": 1}, "on_each_pair's_order": {"agree": 1, "disagree": 0}}, "HSE06-D3(BJ) against r²SCAN+rVV10": {"on_each_member's_sign": {"agree": 2, "disagree": 0}, "on_each_pair's_order": {"agree": 1, "disagree": 0}, "mean_difference": -0.035, "mean_absolute_difference_as_percent_of_the_mean_size": 5.6, "mean_absolute_difference_in_changes_between_members_as_percent_of_their_mean_size": 5.8}, "rev-vdW-DF2 against r²SCAN+rVV10": {"on_each_member's_sign": {"agree": 2, "disagree": 0}, "on_each_pair's_order": {"agree": 1, "disagree": 0}, "mean_difference": 0.105, "mean_absolute_difference_as_percent_of_the_mean_size": 16.7, "mean_absolute_difference_in_changes_between_members_as_percent_of_their_mean_size": 5.8}, "RPBE against r²SCAN+rVV10": {"on_each_member's_sign": {"agree": 1, "disagree": 1}, "on_each_pair's_order": {"agree": 1, "disagree": 0}, "mean_difference": 0.705, "mean_absolute_difference_as_percent_of_the_mean_size": 111.9, "mean_absolute_difference_in_changes_between_members_as_percent_of_their_mean_size": 28.8}}}]}